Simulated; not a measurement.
{"formula": "Na2CuCdF6", "space_group": "P2_1/c", "property": "relaxed structure and formation energy", "method": {"name": "r²SCAN+U (U = 3 eV on Cu)", "program": "dft", "known_error": "On oxides, oxysalts and halides of mono- and divalent Cu in our tests, each left out of the fit of its elements' energies, it missed measured formation enthalpies by 0.02 eV per atom on average. Its competing phases and elements may have used any of our builds. Put on one zero, their energies agreed within 0.13 meV per atom in nine of ten, but about one magnetic run in fifty ended in another state."}, "notes": ["A learned potential took the relaxation's first steps, and DFT finished it. No distortion of lower symmetry was looked for, except any that an order of spins or orbitals brings, so the crystal may be unstable against one.", "The hull is built from a list of measured and predicted phases of these elements, in the same method. Most of those were relaxed by a learned potential and then loosely by DFT, which in a few left the potential's cell as it was.", "The energies of the metals with a U, and of O₂, F₂ and Cl₂, each have a shift that is fitted to measured formation enthalpies.", "A label such as F1 counts that element's sites, in the structure's order.", "The formation energy is relative to bcc Na, Cu's fitted energy, hcp Cd and F₂'s fitted energy.", "Our list of phases has no other structure of this formula, so none was compared.", "Its gap is called direct or indirect in the zone of the magnetic cell, which is twice as large as the crystal's primitive cell and folds its bands.", "In our tests on five chlorides and bromides, the gap in r²SCAN with a U was up to 1.5 eV too narrow. We have tested no fluoride, whose gap may be several eV too narrow.", "r²SCAN+U can choose the wrong magnetic order, or give one to a crystal that really has none."], "caution": "Some of these results are doubtful; see the notes after them.", "values": {"formation_energy_eV_per_atom": -2.499, "energy_above_hull_meV_per_atom": 33, "band_gap_eV": 2.89, "gap_is_direct": false, "least_direct_gap_eV": 2.91, "density_g_per_cm3": 4.38, "volume_Å3_per_atom": 12.73, "magnetic_order": "antiferromagnetic", "kind_of_order_is_decided_in_this_method": true, "net_moment_μB_per_formula_unit": 0.0, "dimensions_of_bonding": 3, "is_polar": false, "nearest_neighbours_Å": {"Cu–F": 1.93, "Cd–F": 2.17, "Na–F": 2.25}, "neighbours": {"Na": "7 F at 2.25 to 2.82 Å [1 more F at 3.24 Å]", "Cu": "6 F (4 at 1.93 and 2 at 2.28 Å) [CuF₆ octahedron, uneven bonds, angles 85 to 95°]", "Cd": "6 F (2 at 2.17 and 4 at 2.25 Å) [CdF₆ octahedron, angles 85 to 95°]", "F1": "1 Cu at 1.93 Å, 1 Cd at 2.25 Å and 3 Na (1 at 2.31, 1 at 2.57 and 1 at 2.82 Å)", "F2": "1 Cu at 1.93 Å, 1 Cd at 2.25 Å and 2 Na at 2.28 and 2.46 Å", "F3": "1 Cd at 2.17 Å, 2 Na at 2.25 and 2.28 Å and 1 Cu at 2.28 Å"}, "shortest_distances_of_other_pairs_Å": {"Na–Cu": 3.16, "Na–Cd": 3.29, "Na–Na": 3.74, "Cu–Cd": 3.92}, "lowest_mixture_of_other_formulas": [{"formula": "Na2CuF4", "space_group": "P2_1/c", "share_of_atoms": 0.7, "formation_energy_eV_per_atom": -2.542, "structure_is_from": "the Materials Project"}, {"formula": "CdF2", "space_group": "Fm-3m", "share_of_atoms": 0.3, "formation_energy_eV_per_atom": -2.509, "structure_is_from": "the Materials Project"}], "energy_above_that_mixture_meV_per_atom": 33}, "structure": {"cell": {"a": 5.457, "b": 5.643, "c": 9.638, "beta": 120.93}, "sites": [["Na", "4e", 0.2145, 0.0628, 0.7393], ["Cu", "2a", 0, 0, 0], ["Cd", "2d", 0.5, 0, 0.5], ["F", "4e", 0.1069, 0.2148, 0.4343], ["F", "4e", 0.205, 0.6852, 0.4238], ["F", "4e", 0.3876, 0.0647, 0.2518]], "relaxed_in": "r²SCAN+U (U = 3 eV on Cu)", "before_relaxation": {"source": "a calculated one from the Alexandria database", "space_group": "P2_1/c", "cell": {"a": 5.558, "b": 5.704, "c": 9.913, "beta": 120.01}, "sites": [["Na", "4e", 0.214, 0.0591, 0.7377], ["Cu", "2a", 0, 0, 0], ["Cd", "2d", 0.5, 0, 0.5], ["F", "4e", 0.1078, 0.2173, 0.4361], ["F", "4e", 0.1971, 0.685, 0.4208], ["F", "4e", 0.3962, 0.0682, 0.2603]]}}, "notes_on_the_results": {"notes": ["The lowest orders that were compared lie within 1 meV per magnetic atom of each other, so in this method the crystal would order only below about 10 K, if at all, unless other pairs of spins couple more strongly.", "Through its 7 F, Na shares a face with 1 Cu, edges with 3 Na, 1 Cu and 3 Cd, and corners with 4 Na, 2 Cu and 1 Cd. Through its 6 F, Cu shares faces with 2 Na, edges with 2 Na, and corners with 4 Na and 6 Cd. Through its 6 F, Cd shares edges with 6 Na, and corners with 2 Na and 6 Cu.", "Occupations of the d shells' natural orbitals, out of 1 for each spin, with U = 3 eV on Cu: Cu, majority 1.00 × 3, 0.99 × 2 and minority 1.00 × 3, 0.99, 0.20.", "The electrons with a U may settle in several states, and this is the lowest that a search found in this cell."]}, "run_times": {"relaxation_and_ground_state": ["The learned potential PET-MAD, first guess at the structure, which DFT may not use (20 atoms): 13 s on 4 vCPUs (Intel Xeon).", "r²SCAN+U single point, 8 runs (20 atoms): from 12 s (36 k-points, light settings) to 38 s (36 k-points, spin-polarised) on 4 vCPUs (Intel Xeon), summing to 3.5 min.", "r²SCAN+U single point, 12 runs (spin-polarised): from 6 s (40 atoms, 12 k-points, light settings) to 33 s (40 atoms, 20 k-points, light settings) on 16 vCPUs, summing to 4.3 min.", "r²SCAN+U search for the lowest filling of the orbitals (20 atoms, 12 k-points, spin-polarised, light settings): 1.8 min on 4 vCPUs (Intel Xeon).", "r²SCAN+U search for the lowest filling of the orbitals (40 atoms, 9 k-points, spin-polarised, light settings): 8 s on 16 vCPUs (Intel Xeon).", "r²SCAN+U relaxation (20 atoms, 36 k-points, spin-polarised, 6 steps): 19 s on 16 vCPUs (Intel Xeon).", "r²SCAN+U single point with band energies, 2 runs (40 atoms, 96 k-points, spin-polarised): 1.8 min (bands at 82 k-points) and 3.0 min (bands at 53 k-points) on 16 vCPUs (Intel Xeon).", "Together these used 2.9 vCPU-hours."]}}